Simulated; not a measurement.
{"formula": "YVRu2", "space_group": "P4/mmm", "property": "optical response and colour of a metal", "method": {"name": "r²SCAN", "program": "dft", "known_error": "In our tests on 21 metals, its reflectance near 633 nm missed the measured one by 4 percentage points in the median, but by 19 to 28 in copper, TiN and AuAl₂, and in an earlier test by 38 in VN."}, "notes": ["The spectrum is that of independent particles, without local fields or spin–orbit coupling. The free electrons' damping isn't calculated, but taken as 0.1 eV. The transitions between bands are smeared by 0.1 eV, and their lifetimes, which would smooth peaks and dips, are left out.", "A reflectance is a flat surface's at normal incidence, and the colour is that of its mirror reflection in daylight. They and ε are means over polarisations. The film is free-standing and has that mean ε, and the sunlight is AM1.5G. The sphere is far smaller than the wavelength, and a value for a range is a mean over photon energy.", "These are the figures of the magnetic order that is given, and can change much with that order. The plasma energy and colour can be far off if the moments are false.", "The lowest plasmon is taken as the first energy at which ε₁ rises through zero with an ε₂ under 2, or under 5 if that zero is sharp. The strongest peak of energy loss can lie far higher. Over 8 eV ε₁ often grazes zero, so the plasmon can be many eV wide, and another zero could have counted. Its energy hasn't been tested against measurement."], "caution": "The crystal's structure or ground state is in some doubt; see the notes after the results.", "structure": {"cell": {"a": 3.105, "c": 6.78}, "sites": [["Y", "1a", 0, 0, 0], ["V", "1b", 0, 0, 0.5], ["Ru", "2h", 0.5, 0.5, 0.2949]], "relaxed_in": "r²SCAN", "starting_structure": "a calculated one from the Alexandria database"}, "values": {"unscreened_plasma_energy_of_free_electrons_eV": 4.13, "least_unscreened_plasma_energy_over_polarisations_eV": 3.85, "polarisation_of_plasmon_and_onset": "none, as they are those of the mean ε", "lowest_plasmon_eV": 11.43, "interband_onset_eV": null, "reflectance_percent": {"450 nm": 62, "550 nm": 62, "633 nm": 60, "650 nm": 60}, "permittivity_at_633_nm": {"ε1": 6.1, "ε2": 36}, "interband_ε2": {"0.5 eV": 49, "0.75 eV": 33, "1 eV": 31, "1.25 eV": 42, "1.5 eV": 43, "2 eV": 36, "3 eV": 25, "5 eV": 11}, "colour_CIELAB": {"L*": 83, "a*": -1, "b*": 0, "C*": 1}, "sunlight_absorbed_by_an_opaque_piece_percent": 38, "daylight_through_a_10_nm_film_percent": 12, "width_of_hyperbolic_range_eV": 0.0, "absorption_of_a_small_sphere_in_water_um2_per_um3": {"400 to 700 nm": 8.6, "700 to 1350 nm": 3.1}, "mean_interband_ε2_from_800_to_2500_nm": 38}, "ground_state": {"method": "r²SCAN", "program": "dft", "energy_above_hull_meV_per_atom": 84, "magnetic_order": "ferromagnetic", "kind_of_order_is_decided_in_this_method": false}, "notes_on_the_results": {"notes": ["The free electrons' plasma energy is 4.13 eV (4.3 across c and 3.8 along c). The mean ε₁ first rises through zero at 0.77 eV, but with an ε₂ of 36 that is too damped to count as a plasmon. The lowest zero that is sharp, or has little loss, is the plasmon at 11.43 eV.", "Up to 8 eV, the mean ε₂ of the transitions between bands has a local peak of 44 at 1.4 eV. It is already over 1 at 0.3 eV, the lowest energy that is looked at, so no onset is given. A clear window, in which it stays under 1 just above the plasmon, is looked for only where the plasmon lies under 5 eV.", "At 633 nm, depending on the polarisation, it reflects 59% across c and 64% along c, a contrast of 6 points by the unrounded values.", "The absorption of a small sphere of it in water has no strong, clear peak between 0.5 and 5 eV, but rises to 48 μm² per μm³ by 5 eV. The sphere's plasmon needs ε₁ near −3.5 and a small ε₂.", "From 2.00 eV to 2.64 eV, ε₁ is negative for one polarisation and positive for another, and that is the widest of several such stretches. But to count as hyperbolic it has to be larger in size than ε₂ in both, and no such range is 0.05 eV wide. Within that stretch it comes nearest at 2.19 eV, where ε is 6.5 + 35i across c and −7.1 + 36i along c.", "The remaining notes are on the crystal's structure and ground state.", "The magnetic order is undecided, since the lowest states are too close to rank with confidence. DFT often gives a metal weak moments that the real one lacks, so this one's may not be real."]}, "run_times": {"this_property": ["r²SCAN single point with independent-particle optics (4 atoms, 3,150 k-points, 1,575-point k-mesh for the optics, 70 bands, k·p interpolation between the k-points, spin-polarised): 3.0 min on 4 vCPUs (Intel Xeon)."]}}